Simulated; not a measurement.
{"formula": "ZrPt2Cu", "space_group": "P4/mmm", "property": "optical response and colour of a metal", "method": {"name": "r²SCAN", "program": "dft", "known_error": "In our tests on 21 metals, its reflectance near 633 nm missed the measured one by 4 percentage points in the median, but by 19 to 28 in copper, TiN and AuAl₂, and in an earlier test by 38 in VN."}, "notes": ["The spectrum is that of independent particles, without local fields or spin–orbit coupling. The free electrons' damping isn't calculated, but taken as 0.1 eV. The transitions between bands are smeared by 0.1 eV, and their lifetimes, which would smooth peaks and dips, are left out.", "A reflectance is a flat surface's at normal incidence, and the colour is that of its mirror reflection in daylight. They and ε are means over polarisations. The film is free-standing and has that mean ε, and the sunlight is AM1.5G. The sphere is far smaller than the wavelength, and a value for a range is a mean over photon energy. The dip is the lowest clear local minimum from 390 to 750 nm, and its place is only rough.", "r²SCAN puts the filled d bands of Cu too high, so any transitions from them begin too low, in a true metal by some tenths of an eV.", "The lowest plasmon is taken as the first energy at which ε₁ rises through zero with an ε₂ under 2, or under 5 if that zero is sharp. The strongest peak of energy loss can lie far higher. Over 8 eV ε₁ often grazes zero, so the plasmon can be many eV wide, and another zero could have counted. Its energy hasn't been tested against measurement."], "structure": {"cell": {"a": 3.389, "c": 5.589}, "sites": [["Zr", "1a", 0, 0, 0], ["Pt", "2h", 0.5, 0.5, 0.2629], ["Cu", "1b", 0, 0, 0.5]], "relaxed_in": "r²SCAN", "starting_structure": "a calculated one from the Alexandria database"}, "values": {"unscreened_plasma_energy_of_free_electrons_eV": 4.96, "least_unscreened_plasma_energy_over_polarisations_eV": 3.72, "polarisation_of_plasmon_and_onset": "across c", "lowest_plasmon_eV": 12.13, "interband_onset_eV": null, "reflectance_percent": {"450 nm": 50, "550 nm": 55, "633 nm": 51, "650 nm": 50}, "permittivity_at_633_nm": {"ε1": 17, "ε2": 23}, "dip_in_reflectance": {"wavelength_nm": 410, "reflectance_percent": 44}, "interband_ε2": {"0.5 eV": 2.4, "0.75 eV": 8.1, "1 eV": 9.8, "1.25 eV": 14, "1.5 eV": 18, "2 eV": 24, "3 eV": 15, "5 eV": 11}, "colour_CIELAB": {"L*": 78, "a*": -4, "b*": 4, "C*": 6}, "sunlight_absorbed_by_an_opaque_piece_percent": 48, "daylight_through_a_10_nm_film_percent": 16, "width_of_hyperbolic_range_eV": 0.05, "absorption_of_a_small_sphere_in_water_um2_per_um3": {"400 to 700 nm": 10, "700 to 1350 nm": 5.3}, "mean_interband_ε2_from_800_to_2500_nm": 11}, "ground_state": {"method": "r²SCAN", "program": "dft", "energy_above_hull_meV_per_atom": 58, "magnetic_order": "none"}, "notes_on_the_results": {"notes": ["The free electrons' plasma energy is 4.96 eV (5.5 across c and 3.7 along c). The plasmon is given for light polarised across c, where the crystal conducts best. That polarisation's ε₁ first rises through zero at 1.08 eV, but with an ε₂ of 12 that is too damped to count as a plasmon. The lowest zero that is sharp, or has little loss, is the plasmon at 12.13 eV.", "Up to 8 eV, the mean ε₂ of the transitions between bands has local peaks of 27 at 2.2 eV and 22 at 3.5 eV. For light polarised across c, the ε₂ of the transitions between bands is already over 1 at 0.3 eV, the lowest energy that is looked at, so no onset is given. A clear window, in which it stays under 1 just above the plasmon, is looked for only where the plasmon lies under 5 eV.", "Between 0.5 and 5 eV, a small sphere of it in water absorbs with its most prominent peak at 2.92 eV, where its cross-section for each volume is 17 μm² per μm³ and ε is 0.37 + 14i for the polarisation that absorbs most. By 5 eV that cross-section has risen further, to 47. The sphere's plasmon needs ε₁ near −3.5 and a small ε₂.", "From 0.81 eV to 0.86 eV the crystal is hyperbolic: ε₁ is negative for one polarisation and positive for another, and in both larger in size than ε₂. The loss matters least at 0.83 eV, where ε is −16 + 13i across c and 14 + 12i along c. Its lower end is set by the positive ε₁, and just beyond it ε is 13 + 13i along c. Its upper end is set by the negative ε₁, and just beyond it ε is −13 + 13i across c.", "The remaining notes are on the crystal's structure and ground state.", "The crystal lies 58 meV per atom above another structure of this formula, one from Alexandria in space group Pmmn."]}, "run_times": {"this_property": ["r²SCAN single point with independent-particle optics (4 atoms, 968 k-points, 484-point k-mesh for the optics, 70 bands, k·p interpolation between the k-points): 35 s on 4 vCPUs (Intel Xeon)."]}}